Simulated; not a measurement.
{"formula": "C7H5ClN2O2", "space_group": "P-1", "property": "refractive index and optical absorption", "method": {"name": "r²SCAN+rVV10 by independent particles, moved to HSE06's gap, without excitons, local fields, phonons or spin–orbit coupling", "program": "dft", "known_error": "In our tests on three crystals of molecules or rare-gas atoms the refractive index was 6 to 9% too high, partly because their relaxed cells are denser than the measured ones."}, "notes": ["Local fields, which are strong in a molecule or a molecular ion, would lower the index most along its bonds, and can halve the birefringence, though they hardly changed a carbonate's.", "The onsets rest on HSE06's gap, which is too narrow in such crystals, and leave out excitons, which lower a real edge and so take back much of that error, or reverse it. In our two tests, that gap lay 0.3 and 0.4 eV above the measured edge of absorption.", "Coordinates of k are in the reciprocal axes of the conventional cell.", "The remaining notes are on the crystal's structure and ground state.", "In a crystal of molecules, the gap in r²SCAN+rVV10 was typically 35 to 45% narrower than by G₀W₀ in our tests."], "values": {"refractive_index_at_long_wavelengths": 1.82, "electronic_permittivity": 3.32, "refractive_index_at_589_nm": 1.91, "refractive_index_at_589_nm_by_polarisation": {"at 36° from b": 1.5, "at 51° from a": 1.97, "at 27° from c": 2.2}, "birefringence_at_long_wavelengths": 0.57, "birefringence_at_589_nm": 0.699, "abbe_number": 11, "onset_of_direct_absorption_at_1_per_μm_eV": 3.34, "onset_above_band_gap_eV": 0.27, "onset_of_direct_absorption_at_10_per_μm_eV": 3.59, "direct_absorption_at_589_nm_per_μm": 0, "efficiency_of_an_ideal_solar_cell_0.5_μm_thick_by_direct_absorption_percent": 1.9}, "structure": {"cell": {"a": 5.961, "b": 7.75, "c": 9.119, "alpha": 68.99, "beta": 73.66, "gamma": 86.26}, "sites": [["C", "2i", 0.088, 0.2248, 0.4144], ["C", "2i", 0.0854, 0.7364, 0.3459], ["C", "2i", 0.1057, 0.1869, 0.5735], ["C", "2i", 0.1181, 0.6747, 0.5974], ["C", "2i", 0.1393, 0.7369, 0.1859], ["C", "2i", 0.2356, 0.227, 0.1432], ["C", "2i", 0.2353, 0.5989, 0.7232], ["H", "2i", 0.0775, 0.1687, 0.1382], ["H", "2i", 0.1631, 0.623, 0.8384], ["H", "2i", 0.2406, 0.378, 0.0903], ["H", "2i", 0.3668, 0.5869, 0.4204], ["H", "2i", 0.3903, 0.1754, 0.0778], ["O", "2i", 0.2486, 0.1688, 0.3086], ["O", "2i", 0.4137, 0.5102, 0.7041], ["N", "2i", 0.1775, 0.7365, 0.0542], ["N", "2i", 0.2154, 0.653, 0.4499], ["Cl", "2i", 0.3195, 0.0697, 0.6533]], "relaxed_in": "r²SCAN+rVV10", "starting_structure": "a measured one from the Crystallography Open Database"}, "ground_state": {"method": "r²SCAN+rVV10", "program": "dft", "energy_above_hull_meV_per_atom": 395, "magnetic_order": "none"}, "notes_on_the_results": {"notes": ["Every transition is moved up by 0.84 eV, which makes the least direct gap 3.33 eV, as in HSE06. The band gap in HSE06 is 3.07 eV, and without phonons nothing is absorbed between the two.", "The transition across r²SCAN+rVV10's least direct gap, at a point near k = (−0.09, 0.05, 0.44), is weak: its Kane energy 2|p|²/m is 0.08 eV, as a mean over polarisations. The first transition at that point whose mean Kane energy is 1 eV or more lies 0.84 eV higher.", "Some polarisation reaches 1 per μm at 3.33 eV, and at 3.55 eV all of them do, a spread of 0.23 eV. The first polarisation lies at 26° from a and the last at 41° from b, 87° apart.", "Up to 10 eV, the mean ε₂, smoothed by 0.1 eV, has 5 peaks, of which the lowest in energy and the most prominent are 4.7 at 3.8 eV, 3.8 at 5.9 eV, 2.0 at 8.1 eV and 3.5 at 9.1 eV.", "Sunlight (AM1.5G) offers 1.5 mA/cm² above the band gap of 3.07 eV, of which a film 500 nm thick on a mirror, with no reflection at its front, absorbs 0.7 by direct transitions. With only the radiative loss of a perfect absorber with that gap, a film's efficiency would be 1.9%.", "The remaining notes are on the crystal's structure and ground state.", "Its volume ends 8% smaller than in the measured structure from which it began. The calculation leaves out thermal and zero-point expansion."]}, "run_times": {"this_property": ["HSE06 single point with band energies (34 atoms, 36 k-points, bands at 7 k-points): 20 s on 32 vCPUs (AMD EPYC).", "r²SCAN+rVV10 single point with independent-particle optics (34 atoms, 48 k-points, 150 bands, k·p interpolation between the k-points): 33 s on 16 vCPUs (AMD EPYC).", "r²SCAN+rVV10 single point with independent-particle optics (34 atoms, 48 k-points, 1 k-point for the optics, 46 empty bands): 24 s on 16 vCPUs (AMD EPYC).", "Together these used 26 vCPU-minutes."]}}